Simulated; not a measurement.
{"formula": "FePt4CuGa2", "space_group": "P4/mmm", "property": "optical response and colour of a metal", "method": {"name": "r²SCAN", "program": "dft", "known_error": "In our tests on 21 metals, its reflectance near 633 nm missed the measured one by 4 percentage points in the median, but by 19 to 28 in copper, TiN and AuAl₂, and in an earlier test by 38 in VN."}, "notes": ["The spectrum is that of independent particles, without local fields or spin–orbit coupling. The free electrons' damping isn't calculated, but taken as 0.1 eV. The transitions between bands are smeared by 0.1 eV, and their lifetimes, which would smooth peaks and dips, are left out.", "A reflectance is a flat surface's at normal incidence, and the colour is that of its mirror reflection in daylight. They and ε are means over polarisations. The film is free-standing and has that mean ε, and the sunlight is AM1.5G. The sphere is far smaller than the wavelength, and a value for a range is a mean over photon energy.", "These are the figures of the magnetic order that is given, and can change much with that order. The plasma energy and colour can be far off if the moments are false.", "The lowest plasmon is taken as the first energy at which ε₁ rises through zero with an ε₂ under 2, or under 5 if that zero is sharp. The strongest peak of energy loss can lie far higher. Over 8 eV ε₁ often grazes zero, so the plasmon can be many eV wide, and another zero could have counted. Its energy hasn't been tested against measurement.", "The remaining notes are on the crystal's structure and ground state.", "r²SCAN puts the magnetic metals Cr, Fe and Co too low in energy beside many of their compounds, so one that has been made can seem unstable, most of all where that element is among its competing phases.", "r²SCAN can give a metal moments that are too large, or that the real one lacks, and can choose the wrong order."], "values": {"unscreened_plasma_energy_of_free_electrons_eV": 6.39, "least_unscreened_plasma_energy_over_polarisations_eV": 4.87, "polarisation_of_plasmon_and_onset": "across c", "lowest_plasmon_eV": 18.96, "interband_onset_eV": null, "reflectance_percent": {"450 nm": 46, "550 nm": 55, "633 nm": 55, "650 nm": 56}, "permittivity_at_633_nm": {"ε1": -2.4, "ε2": 17}, "interband_ε2": {"0.5 eV": 13, "0.75 eV": 23, "1 eV": 25, "1.25 eV": 21, "1.5 eV": 19, "2 eV": 16, "3 eV": 13, "5 eV": 7.1}, "plasmonic_quality_−ε1/ε2_at_633_nm": 0.15, "colour_CIELAB": {"L*": 78, "a*": -2, "b*": 7, "C*": 8}, "sunlight_absorbed_by_an_opaque_piece_percent": 39, "daylight_through_a_10_nm_film_percent": 27, "width_of_hyperbolic_range_eV": 0.0, "absorption_of_a_small_sphere_in_water_um2_per_um3": {"400 to 700 nm": 17, "700 to 1350 nm": 5.4}, "mean_interband_ε2_from_800_to_2500_nm": 21}, "structure": {"cell": {"a": 4.509, "c": 5.587}, "sites": [["Fe", "1a", 0, 0, 0], ["Pt", "4i", 0, 0.5, 0.2487], ["Cu", "1d", 0.5, 0.5, 0.5], ["Ga", "1b", 0, 0, 0.5], ["Ga", "1c", 0.5, 0.5, 0]], "relaxed_in": "r²SCAN", "starting_structure": "a calculated one from the Open Quantum Materials Database"}, "ground_state": {"method": "r²SCAN", "program": "dft", "energy_above_hull_meV_per_atom": 49, "magnetic_order": "ferromagnetic"}, "notes_on_the_results": {"notes": ["The free electrons' plasma energy is 6.39 eV (7.0 across c and 4.9 along c). The plasmon is given for light polarised across c, where the crystal conducts best. That polarisation's ε₁ first rises through zero at 2.74 eV, but with an ε₂ of 12 that is too damped to count as a plasmon. The lowest zero that is sharp, or has little loss, is the plasmon at 18.96 eV.", "Up to 8 eV, the mean ε₂ of the transitions between bands has a local peak of 27 at 0.9 eV. For light polarised across c, the ε₂ of the transitions between bands is already over 1 at 0.3 eV, the lowest energy that is looked at, so no onset is given. A clear window, in which it stays under 1 just above the plasmon, is looked for only where the plasmon lies under 5 eV.", "At 633 nm, by axis, ε is −5.2 + 16i across c and 3.1 + 18i along c. Depending on the polarisation, it reflects 57% across c and 50% along c, a contrast of 8 points by the unrounded values.", "The absorption of a small sphere of it in water has no strong, clear peak between 0.5 and 5 eV, but rises to 59 μm² per μm³ by 5 eV. The sphere's plasmon needs ε₁ near −3.5 and a small ε₂.", "From 1.27 eV to 2.74 eV, ε₁ is negative for one polarisation and positive for another, and that is the widest of several such stretches. But to count as hyperbolic it has to be larger in size than ε₂ in both, and no such range is 0.05 eV wide. Within that stretch it comes nearest at 1.40 eV, where ε is −16 + 19i across c and 4.8 + 22i along c."]}, "run_times": {"this_property": ["r²SCAN single point with independent-particle optics (8 atoms, 768 k-points, 384-point k-mesh for the optics, 133 bands, k·p interpolation between the k-points, spin-polarised): 2.8 min on 4 vCPUs (AMD EPYC)."]}}